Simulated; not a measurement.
{"formula": "Ce2Pd3Si3", "space_group": "Pmmn", "property": "a calculation that gave no result", "of": {"calculation": "relaxation and ground state"}, "method": {"name": "r²SCAN", "program": "dft"}, "structure": {"origin_choice": 2, "cell": {"a": 4.251, "b": 4.253, "c": 17.339}, "sites": [["Ce", "2a", 0.25, 0.25, 0.1467], ["Ce", "2b", 0.25, 0.75, 0.6447], ["Pd", "2a", 0.25, 0.25, 0.5023], ["Pd", "2a", 0.25, 0.25, 0.7845], ["Pd", "2b", 0.25, 0.75, 0.9975], ["Si", "2a", 0.25, 0.25, 0.9256], ["Si", "2b", 0.25, 0.75, 0.2874], ["Si", "2b", 0.25, 0.75, 0.4259]], "relaxed_in": null, "starting_structure": "a calculated one from the Open Quantum Materials Database"}, "notes_on_the_results": {"notes": ["It was stopped before it finished."]}, "run_times": {"relaxation_and_ground_state": ["r²SCAN single point, 2 runs (16 atoms): 1.7 min (32 k-points, spin-polarised) and 2.1 min (160 k-points, light settings) on 4 vCPUs (AMD EPYC).", "r²SCAN single point, 18 runs (spin-polarised): from 2.0 min (16 atoms, 192 k-points, light settings) to 22 min (16 atoms, 288 k-points) on 16 vCPUs (AMD EPYC), summing to 1.7 h.", "r²SCAN single point, 2 runs (32 atoms, spin-polarised): 9.4 min (96 k-points, light settings) and 24 min (144 k-points) on 32 vCPUs.", "r²SCAN relaxation, 2 runs (16 atoms, spin-polarised): 3.6 min (160 k-points, 6 steps) and 12 min (288 k-points, 5 steps) on 16 vCPUs (AMD EPYC).", "r²SCAN single point, with its SCF unconverged (32 atoms, 96 k-points, spin-polarised, light settings): 73 min on 16 vCPUs (AMD EPYC).", "r²SCAN relaxation, with its SCF unconverged, 2 runs (32 atoms, 144 k-points, spin-polarised): 26 to 54 min each on 16 vCPUs (AMD EPYC).", "r²SCAN relaxation, out of memory (32 atoms, 144 k-points, spin-polarised): 6 s on 32 vCPUs (AMD EPYC).", "Together these used 91 vCPU-hours."]}}